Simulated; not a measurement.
{"formula": "WCoSi", "space_group": "Pnma", "property": "electric field gradients and quadrupole couplings", "method": {"name": "r²SCAN", "program": "dft", "known_error": "In our tests on 74 crystals, none a known magnet or with a U, 83 quadrupole couplings lay typically 10% from the measured ones, but small ones can be far off, and in four salts with nearly degenerate d orbitals Fe's Mössbauer splittings were mostly 1.6 to 3 times too large."}, "notes": ["The gradients are for atoms at rest. Vzz is the tensor's principal value of largest size. A coupling is the size of eQVzz/h, for the isotope's tabulated quadrupole moment Q (Stone, IAEA, INDC(NDS)-0833, 2021).", "Spin–orbit coupling is left out, which can move the gradients at and beside W. In our tests it moved some heavy elements' by next to nothing, and Bi's in Bi₂Se₃ by over half.", "We haven't compared a gradient at W with measurement, so the known error doesn't cover it.", "The gradients are those of the magnetic state, whose order, uneven filling of the orbitals or slight distortion can give a site a gradient or an asymmetry that the structure's symmetry forbids. Where it makes a site's atoms differ, the largest is given. An NQR line leaves out the hyperfine field of that order, which would split it.", "The remaining notes are on the crystal's structure and ground state.", "r²SCAN puts the magnetic metals Cr, Fe and Co too low in energy beside many of their compounds, so one that has been made can seem unstable, most of all where that element is among its competing phases."], "caution": "Some of these results are doubtful; see the notes after them.", "structure": {"cell": {"a": 6.037, "b": 3.574, "c": 6.876}, "sites": [["W", "4c", 0.0242, 0.25, 0.1681], ["Co", "4c", 0.1471, 0.25, 0.5623], ["Si", "4c", 0.2794, 0.25, 0.876]], "relaxed_in": "r²SCAN", "starting_structure": "a calculated one from the Open Quantum Materials Database"}, "values": {"sites": {"W": {"Vzz_1e21_V_per_m2": 10.8, "asymmetry": 0.95}, "Co": {"Vzz_1e21_V_per_m2": 1.07, "asymmetry": 0.73, "Vzz_axis": "towards a neighbouring Si", "isotope": "59Co", "quadrupole_coupling_size_MHz": 10.9, "highest_NQR_line_MHz": 2.2}, "Si": {"Vzz_1e21_V_per_m2": -0.65, "asymmetry": 0.38}}}, "ground_state": {"method": "r²SCAN", "program": "dft", "energy_above_hull_meV_per_atom": 85, "magnetic_order": "antiferromagnetic", "kind_of_order_is_decided_in_this_method": false}, "notes_on_the_results": {"notes": ["By Löwdin's projections, Co's d orbitals hold 8.00 electrons, and dxy + dx²−y² − (dxz + dyz)/2 − dz² is +0.05, with z along the axis of Vzz. These counts move charge from anions to cations, so they compare only between sites with like neighbours, and to about 0.03 electron. A positive imbalance makes Vzz more positive, but uneven p orbitals, which aren't counted, often outweigh it.", "At W and Si, a coarser mesh of k-points may change the gradient by up to a quarter, or by 0.04 × 10²¹ V/m² where it is small.", "Where the asymmetry is near 1, Vzz's sign and axis say little.", "The remaining notes are on the crystal's structure and ground state.", "The crystal lies 85 meV per atom above another structure of this formula, one from our own calculations in space group Ama2.", "The magnetic order is undecided, since the lowest states are too close to rank with confidence. DFT often gives a metal weak moments that the real one lacks, so this one's may not be real."]}, "run_times": {"this_property": ["r²SCAN single point with electric field gradients, 2 runs (12 atoms, spin-polarised): 68 s (588 k-points) and 2.0 min (1,232 k-points) on 16 vCPUs (AMD EPYC).", "r²SCAN single point (12 atoms, 588 k-points, spin-polarised): 78 s on 16 vCPUs (AMD EPYC).", "Together these used 71 vCPU-minutes."]}}